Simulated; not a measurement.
{"formula": "La6InGe2S14", "space_group": "P3", "property": "electric field gradients and quadrupole couplings", "method": {"name": "r²SCAN", "program": "dft", "known_error": "In our tests on 74 crystals, 83 quadrupole couplings of various elements lay typically 10% from the measured ones, and within 25% four times in five, though small ones can be far off."}, "notes": ["The gradients are for atoms at rest. Vzz is the tensor's principal value of largest size. A coupling is the size of eQVzz/h, for the isotope's tabulated quadrupole moment Q (Stone, IAEA, INDC(NDS)-0833, 2021). A site's number counts its element's sites in the structure's order.", "Spin–orbit coupling is left out, which can move the gradients at and beside In. In our tests it moved some heavy elements' by next to nothing, and Bi's in Bi₂Se₃ by over half."], "caution": "Some of these results are doubtful; see the notes after them.", "values": {"sites": {"La1": {"Vzz_1e21_V_per_m2": -9.49, "asymmetry": 0.8, "isotope": "139La", "quadrupole_coupling_size_MHz": 47.3, "highest_NQR_line_MHz": 9.43}, "La2": {"Vzz_1e21_V_per_m2": 9.01, "asymmetry": 0.55, "isotope": "139La", "quadrupole_coupling_size_MHz": 44.9, "highest_NQR_line_MHz": 9.32}, "In": {"Vzz_1e21_V_per_m2": 1.48, "asymmetry": 0.0, "Vzz_axis": "along c", "isotope": "115In", "quadrupole_coupling_size_MHz": 27.6, "highest_NQR_line_MHz": 4.61}, "Ge1": {"Vzz_1e21_V_per_m2": -1.84, "asymmetry": 0.0, "isotope": "73Ge", "quadrupole_coupling_size_MHz": 8.74, "highest_NQR_line_MHz": 1.46}, "Ge2": {"Vzz_1e21_V_per_m2": -1.16, "asymmetry": 0.0, "isotope": "73Ge", "quadrupole_coupling_size_MHz": 5.5, "highest_NQR_line_MHz": 0.916}, "S1": {"Vzz_1e21_V_per_m2": 11.0, "asymmetry": 0.0, "isotope": "33S", "quadrupole_coupling_size_MHz": 18.4, "highest_NQR_line_MHz": 9.2}, "S2": {"Vzz_1e21_V_per_m2": 13.4, "asymmetry": 0.0, "isotope": "33S", "quadrupole_coupling_size_MHz": 22.5, "highest_NQR_line_MHz": 11.2}, "S3": {"Vzz_1e21_V_per_m2": 5.81, "asymmetry": 0.23, "isotope": "33S", "quadrupole_coupling_size_MHz": 9.75, "highest_NQR_line_MHz": 4.92}, "S4": {"Vzz_1e21_V_per_m2": 11.9, "asymmetry": 0.1, "isotope": "33S", "quadrupole_coupling_size_MHz": 20.0, "highest_NQR_line_MHz": 10.0}, "S5": {"Vzz_1e21_V_per_m2": 5.76, "asymmetry": 0.19, "isotope": "33S", "quadrupole_coupling_size_MHz": 9.67, "highest_NQR_line_MHz": 4.87}, "S6": {"Vzz_1e21_V_per_m2": 13.6, "asymmetry": 0.04, "isotope": "33S", "quadrupole_coupling_size_MHz": 22.8, "highest_NQR_line_MHz": 11.4}}}, "structure": {"cell": {"a": 10.357, "c": 5.97}, "sites": [["La", "3d", 0.1343, 0.3678, 0], ["La", "3d", 0.3624, 0.2324, 0.4851], ["In", "1a", 0, 0, 0.7668], ["Ge", "1b", "1/3", "2/3", 0.4248], ["Ge", "1c", "2/3", "1/3", 0.902], ["S", "1b", "1/3", "2/3", 0.8075], ["S", "1c", "2/3", "1/3", 0.2707], ["S", "3d", 0.0906, 0.2472, 0.5286], ["S", "3d", 0.1004, 0.5834, 0.2665], ["S", "3d", 0.2474, 0.1585, 1.0004], ["S", "3d", 0.5225, 0.1081, 0.7548]], "relaxed_in": "r²SCAN", "starting_structure": "a guess, made by putting other elements into another crystal's structure, and relaxing or resizing it with learned potentials"}, "ground_state": {"method": "r²SCAN", "program": "dft", "energy_above_hull_meV_per_atom": 42, "magnetic_order": "none"}, "notes_on_the_results": {"notes": ["By Löwdin's projections, In's p orbital along the axis of Vzz holds 0.52 electrons, and the two across it 0.55 each on average. These counts move charge from anions to cations, so they compare only between sites with like neighbours, and to about 0.03 electron. In our tests an imbalance of under 0.2 electron followed the gradient poorly.", "At La1, La2, Ge1, Ge2, S1, S2, S3, S4, S5 and S6, a coarser mesh of k-points may change the gradient by up to a quarter, or by 0.04 × 10²¹ V/m² where it is small.", "Where the asymmetry is near 1, Vzz's sign and axis say little.", "The remaining notes are on the crystal's structure and ground state.", "The ground state's Fermi level lies about 0.2 eV above a gap of about 2.1 eV, with 1 electron between them for every 23 atoms. A functional without exact exchange, or a high symmetry, can spread out a carrier that the real crystal traps."]}, "run_times": {"this_property": ["r²SCAN single point with electric field gradients, 2 runs (23 atoms): 33 s (225 k-points) and 55 s (360 k-points) on 16 vCPUs (AMD EPYC).", "r²SCAN single point (23 atoms, 225 k-points): 48 s on 16 vCPUs (AMD EPYC).", "Together these used 36 vCPU-minutes."]}}